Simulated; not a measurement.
{"formula": "Dy2O3", "space_group": "C2/m", "property": "point defect", "of": {"defect": "S on O's site", "site": ["O", "2a", 0, 0, 0]}, "method": {"name": "DD-RSH-CAM supercell at one k-point, with the atoms held where r²SCAN left them after a search in PBEsol, and corrected for its size", "program": "VASP 6.6.1, with our DFT code for the band gap and the permittivities, and pydefect 0.10.1 for the correction", "known_error": "This sort of defect wasn't checked systematically, but donors' levels deeper than 0.1 eV were 0.4 eV from measured ones on average, and anion vacancies' 0.2 eV."}, "notes": ["VASP then ran DD-RSH-CAM on seven of the defect's structures and on the perfect cell, with the atoms held. Those are the states that were stable in r²SCAN or might become so, and the hybrid hasn't tested any other charge. The valence-band top is the perfect cell's highest level, moved by r²SCAN's step from its k-point to the true top, and the gap of 6.8 eV is DD-RSH-CAM's by our DFT code. The 4f electrons of Dy are held in the core, so any band edge, level or trapping that they would bring is left out. DD-RSH-CAM's share of exact exchange falls from 100% at short range to 24% at long range, which is the inverse of the crystal's electronic permittivity, and is half way between at 0.3 Å.", "An electron that might trap itself beside it wasn't sought. Only the nearest neighbours are listed, so longer bonds may be left out.", "In our tests on nine oxides of Zn, Cd or main-group metals, DD-RSH-CAM's gap was always wider than the measured one, by 0.7 eV on average. So this gap may be too wide, and levels may lie nearer one edge or both than is given.", "The remaining notes are on the crystal's structure and ground state.", "Dy is calculated as trivalent, with its 4f electrons held in the core, so their moment and levels are left out. Its PAW file is pslibrary's, regenerated with an added f projector that was set by agreement with VASP.", "The gap in r²SCAN is usually too narrow, but the 4f levels that are left out, above all Pr's and Tb's, can really lie inside a wide gap, and make the real one narrower still."], "caution": "Some of these results are doubtful; see the notes after them.", "structure": {"cell": {"a": 13.91, "b": 3.486, "c": 8.596, "beta": 100.07}, "sites": [["Dy", "4i", 0.135, 0, 0.487], ["Dy", "4i", 0.1907, 0, 0.1373], ["Dy", "4i", 0.4669, 0, 0.1869], ["O", "2a", 0, 0, 0], ["O", "4i", 0.0287, 0, 0.6564], ["O", "4i", 0.2941, 0, 0.3764], ["O", "4i", 0.3251, 0, 0.0299], ["O", "4i", 0.3721, 0, 0.7175]], "relaxed_in": "r²SCAN", "starting_structure": "a calculated one from the Open Quantum Materials Database"}, "values": {"host_band_gap_eV": 6.83, "stable_charges": null, "transition_levels": [{"charges": "+3/+2", "above_valence_band_eV": null, "below_conduction_band_eV": null}, {"charges": "+2/0", "above_valence_band_eV": null, "below_conduction_band_eV": null}, {"charges": "0/-2", "above_valence_band_eV": null, "below_conduction_band_eV": null}]}, "ground_state": {"method": "r²SCAN", "program": "our DFT code", "energy_above_hull_meV_per_atom": 27, "magnetic_order_without_4f_moments": "none"}, "notes_on_the_results": {"notes": ["Charges from +4 to −2 were calculated, in a supercell of 75 atoms whose images lie 10.2 Å apart. There, at one mean-value k-point, away from Γ, VASP relaxed 23 defect structures with PBEsol, and then, with r²SCAN, the best at each charge that the defect held. A relaxation stops, often at its first step in the second functional, once it is predicted to gain under 4 meV more in the first or 8 meV in the second, and that gain is counted. One that runs out of steps may have up to 50 meV left. The size correction (after Kumagai and Oba) uses a static permittivity of 18 to 28 by axis. Of three sites it is on the one that is lowest at a charge of 0, by 1.29 and 1.98 eV in PBEsol. Its other charges were started only there, and on another site its levels may differ. Of the five sites that O has, only three were calculated.", "As the Fermi level rises through the gap, the defect's charge seems to go from +3 to +2, then 0, then −2. (+3/+2) isn't settled, and came out 1.19 eV above the valence-band top and 5.64 eV below the conduction-band bottom. (+2/0) isn't settled, and came out 1.79 eV above the valence-band top and 5.04 eV below the conduction-band bottom. It takes more than one electron at once (negative U), and there the charge +1 lies 0.51 eV higher. (0/−2) isn't settled: at a charge of −1, its hole might trap itself in so polar a crystal, and no distortion that would trap it was calculated. Whatever that state's energy, the charges 0 and −2 cross 6.21 eV above the valence-band top and 0.62 eV below the conduction-band bottom. The charge of 0 may not be stable at all, since the state at a charge of −1 may lie lower.", "Counting from the valence-band top, the study from r²SCAN's energies, in HSE06's gap of 5.6 eV, has (+3/+2) at 0.47 eV; (+2/+1) at 0.77 eV; (+1/0) at 0.85 eV; (0/−2) unsettled at 5.38 eV. That puts (+3/+2) 5.09 eV, (+2/+1) 4.79 eV and (+1/0) 4.71 eV below HSE06's conduction-band bottom.", "At a charge of 0, it has 6 Dy at 2.68 to 2.73 Å and 6 O at 3.04 to 3.10 Å, where O had 6 Dy at 2.47 to 2.71 Å and 6 O at 3.04 Å. At a charge of −2, it has 6 Dy at 2.67 to 2.74 Å and 8 O at 3.04 to 3.25 Å, where O had 6 Dy at 2.47 to 2.71 Å and 8 O at 3.04 to 3.25 Å. At a charge of +2, it has 1 O at 1.74 Å and 2 Dy at 2.65 to 2.70 Å, where O had 6 Dy at 2.47 to 2.71 Å (of which 4 Dy are now 2.70 to 3.08 Å away), and lies 0.4 Å off the site, and one O atom has moved 0.9 Å towards the defect's site. At a charge of +3, with one unpaired electron and 69% of the atoms' spin on one O, it has 1 O at 1.69 Å and 2 Dy at 2.67 Å, where O had 6 Dy at 2.47 to 2.71 Å (of which 4 Dy are now 2.71 to 3.20 Å away), and lies 0.5 Å off the site, and one O atom has moved 0.9 Å towards the defect's site.", "At a charge of +3, DD-RSH-CAM leaves a force of 1.3 eV/Å, net of any in the perfect cell, on an atom, so that state might gain up to some tenths of an eV by relaxing.", "The remaining notes are on the crystal's structure and ground state.", "The crystal lies 27 meV per atom above another structure of this formula, one from the Materials Project in space group Ia-3."]}, "run_times": {"this_property": ["Our DFT code, r²SCAN DFPT permittivity and Born charges with their ground state (15 atoms, 60 k-points, 80-point k-mesh for the field's response in a reduced basis, 192-point k-mesh for the sum of the electric susceptibility): 1.7 min on 16 vCPUs (AMD EPYC).", "Our DFT code, RPA@r²SCAN dielectric matrix at one q-point with its ground state (15 atoms, 3 k-points, 856 empty bands, 150 eV screening cutoff): 15 s on 16 vCPUs (AMD EPYC).", "Our DFT code, DD-RSH-CAM single point (15 atoms, 36 k-points): 59 s on 16 vCPUs (AMD EPYC).", "Our DFT code, DD-RSH-CAM's screened stand-in single point with band energies (15 atoms, 36 k-points, bands at 4 k-points): 1.8 min on 16 vCPUs (AMD EPYC).", "Our DFT code, r²SCAN single point (15 atoms, 60 k-points): 9 s on 4 vCPUs (AMD EPYC).", "Our DFT code, HSE06 single point with band energies (15 atoms, 36 k-points, bands at 4 k-points): 94 s on 16 vCPUs (AMD EPYC).", "Our DFT code, r²SCAN single point with band energies (15 atoms, 108 k-points, bands at 4 k-points): 11 s on 4 vCPUs (AMD EPYC).", "Our DFT code, r²SCAN DFPT Γ-point phonons, permittivity and Born charges with their ground state (15 atoms, 60 k-points, 80-point k-mesh for the field's response in a reduced basis, 192-point k-mesh for the sum of the electric susceptibility): 12 min on 16 vCPUs (Intel Xeon).", "pydefect, finite-size charge corrections, 38 runs: 2 to 8 s each on 4 vCPUs, summing to 1.9 min.", "Its runs, timed or not, include those on the perfect crystal, and the semilocal search for the defect's structures."]}}